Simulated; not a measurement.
{"formula": "HfMn2", "space_group": "P6_3/mmc", "property": "relaxed structure and formation energy", "method": {"name": "r²SCAN", "program": "dft", "known_error": "On magnetic metals in our tests, it missed measured formation enthalpies by 0.08 eV per atom and volumes by 2% on average. Its competing phases and elements may have used any of our builds. Put on one zero, their energies agreed within 0.13 meV per atom in nine of ten, but about one magnetic run in fifty ended in another state."}, "notes": ["A learned potential took the relaxation's first steps, and DFT finished it. No distortion of lower symmetry was looked for, except any that an order of spins or orbitals brings, so the crystal may be unstable against one.", "The values with spin–orbit coupling rest on a further run, with no atom moved and the spins started along c. All the others leave it out.", "The hull is built from a list of measured and predicted phases of these elements, in the same method. Most of those were relaxed by a learned potential and then loosely by DFT, which in a few left the potential's cell as it was.", "In our tests the cohesive energies of 22 transition metals missed by 0.4 eV per atom on average, and a compound carries its elements' errors in proportion.", "The states at the Fermi level are averaged over about 0.1 eV.", "A label such as Hf1 counts that element's sites, in the structure's order.", "The formation energy is relative to hcp Hf and antiferromagnetic δ-Mn (lower in r²SCAN than its usual form).", "r²SCAN can give a metal moments that are too large, or that the real one lacks, and can choose the wrong order.", "r²SCAN's large moments on Mn made several metals' volumes over 5% too large in our tests."], "caution": "Some of these results are doubtful; see the notes after them.", "values": {"formation_energy_eV_per_atom": -0.166, "energy_above_hull_meV_per_atom": 26, "cohesive_energy_eV_per_atom": 4.44, "band_gap_eV": 0.0, "states_at_fermi_level_per_eV_per_atom": 0.69, "unenhanced_sommerfeld_coefficient_mJ_per_K2_per_mol_of_atoms": 1.63, "density_g_per_cm3": 10.1, "volume_Å3_per_atom": 15.8, "magnetic_order": "antiferromagnetic", "kind_of_order_is_decided_in_this_method": true, "net_moment_μB_per_formula_unit": 0.0, "formation_energy_with_spin_orbit_eV_per_atom": -0.17, "band_gap_with_spin_orbit_eV": 0.0, "states_at_fermi_level_with_spin_orbit_per_eV_per_atom": 0.69, "dimensions_of_bonding": 3, "is_polar": false, "nearest_neighbours_Å": {"Mn–Mn": 2.5, "Hf–Mn": 2.98}, "neighbours": {"Hf1": "12 Mn (6 at 2.98, 3 at 3.00 and 3 at 3.03 Å) and 4 Hf (1 at 3.01 and 3 at 3.16 Å)", "Hf2": "12 Mn (3 at 2.98, 6 at 3.00 and 3 at 3.01 Å) and 4 Hf (1 at 3.09 and 3 at 3.16 Å)", "Mn1": "6 Mn (3 at 2.55 and 3 at 2.57 Å) and 6 Hf (3 at 3.01 and 3 at 3.03 Å) [icosahedron]", "Mn2": "6 Mn at 2.57 Å and 6 Hf at 2.98 Å [icosahedron]", "Mn3": "6 Mn (2 at 2.50, 2 at 2.55 and 2 at 2.65 Å) and 6 Hf at 3.00 Å [icosahedron]"}, "lowest_mixture_of_other_formulas": [{"formula": "Hf6Mn23", "space_group": "Fm-3m", "share_of_atoms": 0.569, "formation_energy_eV_per_atom": -0.099, "structure_is_by_analogy": true}, {"formula": "HfMn", "space_group": "Fd-3m", "share_of_atoms": 0.431, "formation_energy_eV_per_atom": -0.134, "structure_is_from": "the Materials Project"}], "energy_above_that_mixture_meV_per_atom": -51}, "structure": {"cell": {"a": 5.149, "c": 16.521}, "sites": [["Hf", "4e", 0, 0, 0.0911], ["Hf", "4f", "1/3", "2/3", 0.1566], ["Mn", "4f", "1/3", "2/3", 0.6269], ["Mn", "6g", 0.5, 0, 0], ["Mn", "6h", 0.8383, 0.6766, 0.25]], "relaxed_in": "r²SCAN", "before_relaxation": {"source": "a calculated one from the Materials Project", "space_group": "P6_3/mmc", "cell": {"a": 4.946, "c": 16.139}, "sites": [["Hf", "4e", 0, 0, 0.0936], ["Hf", "4f", "1/3", "2/3", 0.1558], ["Mn", "4f", "1/3", "2/3", 0.6246], ["Mn", "6g", 0.5, 0, 0], ["Mn", "6h", 0.8365, 0.673, 0.25]]}}, "notes_on_the_results": {"notes": ["The crystal lies 26 meV per atom above another structure of this formula, a measured one (COD 1523075) in space group P6_3/mmc too but with its atoms arranged differently. That structure has a formation energy of −0.192 eV per atom and 15.8 Å³ per atom, and is listed with 12 atoms in its primitive cell. On its own mesh of k-points, that structure's gap is zero in r²SCAN.", "A non-collinear magnetic order, of which none was calculated, is likely to be lower.", "In its magnetic order, a distortion strains the crystal by up to 1.1% and shifts atoms by up to 0.09 Å, which is averaged out in the structure that is given."]}, "run_times": {"relaxation_and_ground_state": ["The learned potential PET-OMat, first guess at the structure, which DFT may not use (24 atoms): 9 s on 4 vCPUs (Intel Xeon).", "r²SCAN single point, with its SCF unconverged (24 atoms, 50 k-points, spin-polarised): 12 min on 4 vCPUs (Intel Xeon Platinum 8375C).", "r²SCAN single point (24 atoms, 50 k-points, spin-polarised): 45 s on one H100 GPU.", "r²SCAN single point, 3 runs (24 atoms, 192 k-points, spin-polarised, light settings): 43 to 51 s each on 16 vCPUs (AMD EPYC), summing to 2.4 min.", "r²SCAN relaxation, 2 runs (spin-polarised): 6 s (24 atoms, 192 k-points, 7 steps) and 15 s (48 atoms, 64 k-points, 9 steps) on one H100 GPU.", "r²SCAN relaxation, 3 runs (48 atoms, spin-polarised): from 2.4 min (60 k-points, 5 steps) to 6.0 min (64 k-points, 8 steps) on 16 vCPUs, summing to 13 min.", "r²SCAN single point (24 atoms, 192 k-points, light settings): 29 s on 4 vCPUs (AMD EPYC).", "r²SCAN single point, 74 runs (spin-polarised): from 25 s to 5.2 min (both of those: 24 atoms, 192 k-points, light settings) on 16 vCPUs, summing to 94 min.", "r²SCAN single point (24 atoms, 192 k-points, spin-polarised, light settings): 55 s on 4 vCPUs (Intel Xeon 6975P-C).", "r²SCAN single point, 4 runs (48 atoms, spin-polarised): from 7 s (96 k-points, light settings) to 11 s (112 k-points) on one H100 GPU, summing to 33 s.", "r²SCAN single point, 6 runs (spin-polarised): from 74 s (24 atoms, 300 k-points) to 7.9 min (48 atoms, 150 k-points) on 16 vCPUs, summing to 19 min.", "r²SCAN relaxation, 8 runs (24 atoms, spin-polarised): from 59 s (147 k-points, 5 steps) to 2.5 min (192 k-points, 9 steps) on 16 vCPUs (AMD EPYC), summing to 13 min.", "r²SCAN single point with band energies (48 atoms, 150 k-points, bands at 90 k-points, spin-polarised): 9.1 min on 16 vCPUs (AMD EPYC).", "r²SCAN single point with density of states (48 atoms, 30 k-points, 240-point k-mesh for the density of states, spin-polarised): 2.9 min on 16 vCPUs (AMD EPYC).", "r²SCAN+SOC single point with density of states (48 atoms, 30 k-points, 240-point k-mesh for the density of states): 11 min on 16 vCPUs (AMD EPYC).", "Together these used 45 vCPU-hours and 98 s of an H100."]}}